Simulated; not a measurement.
{"formula": "Rb2K2OsO4", "space_group": "C2/m", "property": "altermagnetism and spin splitting", "method": {"name": "r²SCAN", "program": "dft", "known_error": "Its classing of a given order agreed with a second analysis for all 137 antiferromagnets in our tests, so it is as sure as the calculated order and structure."}, "notes": ["These values belong to the calculated collinear order, which may well not be the real one, and another order would have others.", "In the calculated order, spins are opposed in half of the Os–Os pairs at 5.83 Å and in all at 6.09 Å. The real crystal's pattern can be another.", "The values leave out spin–orbit coupling.", "The remaining notes are on the crystal's structure and ground state.", "The magnetic orders were compared without spin–orbit coupling, which is strong on Os, and can change which is lowest.", "r²SCAN can choose the wrong magnetic order, or give one to a crystal that really has none."], "caution": "The crystal's structure or ground state is in some doubt; see the notes after the results.", "structure": {"cell": {"a": 9.745, "b": 6.405, "c": 6.089, "beta": 108.2}, "sites": [["Rb", "4i", 0.3824, 0, 0.1604], ["K", "4i", 0.1952, 0, 0.5885], ["Os", "2a", 0, 0, 0], ["O", "8j", 0.1107, 0.2087, 0.1982]], "relaxed_in": "r²SCAN", "starting_structure": "a calculated one, made by putting other elements into a structure from the Materials Project or the Crystallography Open Database and relaxing it with the learned potential PET-OMat"}, "values": {"is_altermagnet": false, "largest_spin_moment_within_a_sphere_μB": 0.81}, "ground_state": {"method": "r²SCAN", "program": "dft", "energy_above_hull_meV_per_atom": 3, "magnetic_order": "antiferromagnetic", "kind_of_order_is_decided_in_this_method": false}, "notes_on_the_results": {"notes": ["It isn't an altermagnet, since a translation takes one spin's atoms to the other's, which makes the two spins' bands the same at every k-point. None of the orders that were searched is one.", "The remaining notes are on the crystal's structure and ground state.", "The magnetic order is undecided, since the lowest states are too close to rank with confidence.", "The gap depends on the order: in r²SCAN and on the same k-points, another state, with a net moment of 2.0 μB per formula unit, has a gap that is 0.14 eV narrower.", "Without a U, the gap in r²SCAN of a compound with moments on an open d shell can be several times too narrow."]}}